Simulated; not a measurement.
{"fragment": "TaNF2", "formula": "TaNF2", "face": "ε-TaN(10-11)", "about": "Part of a network of reactions for the thermal atomic layer deposition of TaN on itself. The slab was cut from the crystal at rev-vdW-DF2's lattice (a = 5.210, c = 2.913 Å), and is 9.2 Å thick, with its lowest 58% of atoms held and N outermost. In rev-vdW-DF2 it had the lowest surface energy of 12 endings with the film's own formula, of 4 low-index faces that aren't polar, each in its smallest cell. In rev-vdW-DF2's tests of this slab with Cl, CO and an adatom, a finer k-mesh than the energies' moved an energy of adsorption by up to 0.02 eV (0.7%), a wider cell (where the site was the same) by 0.006 eV (0.3%), and more held layers by 0.03 eV (1.1%), where the percentages are of those energies' mean size. Vibrations are taken on a rigid slab, so by the reduced mass the stretch of a bond to one of its N, other than H's, can be a quarter or more too low. The film is taken to be this form of the crystal, though it may grow in another, or be amorphous.", "method": "Plane-wave PAW DFT. rev-vdW-DF2 made the structures and vibrations, from starts that learned potentials proposed, and r²SCAN+rVV10, optB88-vdW and RPBE are single points on those structures. optB88-vdW is close kin to rev-vdW-DF2, so their agreement shows little, and RPBE has no dispersion, so it binds large fragments too weakly. A star marks what is adsorbed. Each fragment is alone in its cell on a clean face, where a film that grows is crowded and rough. Energies are electronic, with no zero-point energy unless they say so. The slab is Ta48N48, with its lowest 56 atoms held, in a cell of 1.12 nm² by 25 Å, with a dipole correction. Its k-mesh is 2×2 shifted for structures and 3×3 shifted for energies, which are extrapolated from a Gaussian smearing of 0.2 eV. Each energy had a search for lower electronic states. rev-vdW-DF2's also tested for a magnet, and the other methods have spin only where it found one. Free molecules and solids were relaxed in rev-vdW-DF2 too, in cells and meshes of their own, and each method has one cutoff for them and the slab. Atoms count as bonded within 1.22 times the sum of their covalent radii plus 0.1 Å, and hollows of different stacking aren't told apart. Wavenumbers are with the slab held still, so by the reduced mass the stretch of a bond to one of its atoms is too low, by up to about half where that atom is much the lighter.", "search": "The learned potential PET-MAD relaxed 112 starts, which were made by docking it at random sites. It then tried 64 changes to the lowest. Another learned potential relaxed 144 more starts. DFT relaxed 5 of the proposed structures.", "known_errors": ["Against 9 binding energies of H, O and small molecules on Ru, Rh and Ir, derived from measurements, the mean absolute error was 0.33 eV (29% of the mean size) in rev-vdW-DF2, 0.49 (43%) in r²SCAN+rVV10, 0.33 (29%) in optB88-vdW and 0.29 (25%) in RPBE. In rev-vdW-DF2, all of them were too strong. RPBE's error is mostly that of NH₃ and two alkanes, which it binds too weakly or not at all. In rev-vdW-DF2, 7 differences between them of over 0.2 eV (0.61 on average) were 25% off, and 100% had the right sign. So rev-vdW-DF2 missed our pass mark (0.2 eV and 25%, with differences under 50% off and 85% right in sign). Trends between faces are barely tested. No measured case had a halogen, a precursor or a large ligand, or was on Mo or a compound.", "In all 26 whole reactions that were checked against tabulated enthalpies (of metal halides, carbonyls and RuO₄), all four methods put the way from the gaseous precursor to the film too far uphill, by a mean 1.6 to 1.9 eV a molecule (47% to 57% of the mean size). Their spread doesn't show this error, and how it's shared among the steps is unknown.", "A random 75 early fragments were searched again, about three times as hard and from another seed. In rev-vdW-DF2 that found a state over 0.1 eV lower (3% of a mean formation energy) in 6 of them, by at most 0.8 eV. The larger ones among them had had about 50 to 65 starts on PET-MAD, where later ones have 112."], "first_starts_that_became_something_else_on_PET-MAD": {"TaNF* + F*": 10}, "formation_energy_eV": {"reaction": "Ta(solid) + 2 HF(g) + NH3(g) → TaNF2* + 2.5 H2(g)", "rev-vdW-DF2": -5.36, "r²SCAN+rVV10": -5.65, "optB88-vdW": -5.66, "RPBE": -4.35, "range": "1.31 eV, 25% of their mean size (0.30 eV without RPBE)", "signs": "agree"}, "in_rev-vdW-DF2": {"bonded": "Ta to 2 N and 4 Ta; F to 1 Ta; N to 2 Ta", "bonds_to_the_slab_Å": {"Ta1–N(s)": [2.0, 2.2], "Ta1–Ta(s)": [2.75, 3.22, 3.29, 3.43], "F2–Ta(s)": [2.14], "N4–Ta(s)": [2.08, 2.15]}, "own_bonds_Å": {"Ta1–F2": 2.1, "Ta1–F3": 1.9, "Ta1–N4": 1.97}, "bader_charge_e": -0.54, "bader_charges_e": {"Ta1": 2.32, "F2": -0.75, "F3": -0.66, "N4": -1.45}, "work_function_eV": {"clean": 4.28, "with_it": 4.79}, "d_band_centre_of_the_bonded_atoms_when_clean_eV": 0.92, "largest_move_of_a_slab_atom_Å": 0.14, "wavenumbers_cm-1": "86 97 137 151 159 193 317 322 418 486 626 685", "poses_and_their_eV_above_it_on_the_structures_mesh": [["Ta to 2 N and 4 Ta; F to 1 Ta; N to 2 Ta", 0.0], ["Ta to 1 N and 4 Ta; F to 1 Ta; N to 2 Ta", 0.11], ["Ta to 2 N and 4 Ta; F to 1 Ta; N to 2 Ta", 0.19], ["Ta to 1 N and 3 Ta; F to 1 Ta; N to 2 Ta", 0.53]], "structure_Å": "Ta1 0.00 0.00 1.11; F2 2.02 0.44 1.50; F3 -0.25 -0.44 2.94; N4 -1.49 1.16 0.56; Ta(s) -1.34 0.08 -1.29; Ta(s) 0.68 -2.54 -0.88; Ta(s) 0.63 2.70 -0.90; N(s) 0.72 0.64 -0.87; Ta(s) 2.81 0.06 -0.45; N(s) -0.84 -1.52 0.12; Ta(s) -2.46 2.67 -0.48"}, "run_times": ["a search for a fragment's poses with the learned potential PET-MAD (100 atoms): 677 s on 16 vCPUs (Intel Xeon).", "relaxations with a learned potential, and not DFT (100 atoms): 21 s on one shared H100.", "rev-vdW-DF2 relaxation of a slab, 6 runs (96 to 100 atoms): 72 to 739 s each on 16 vCPUs (AMD EPYC, Intel Xeon).", "rev-vdW-DF2 single point on a slab, with a search for lower electronic states, 3 runs (96 to 100 atoms): 51 to 1,599 s each on 16 vCPUs (Intel Xeon).", "r²SCAN+rVV10 single point on a slab, with a search for lower electronic states, 2 runs (96 to 100 atoms): 211 to 514 s each on 16 vCPUs (AMD EPYC, Intel Xeon).", "optB88-vdW single point on a slab, with a search for lower electronic states, 2 runs (96 to 100 atoms): 78 to 155 s each on 16 vCPUs (AMD EPYC, Intel Xeon).", "RPBE single point on a slab, with a search for lower electronic states, 2 runs (96 to 100 atoms): 106 to 153 s each on 16 vCPUs (Intel Xeon).", "rev-vdW-DF2 force constants of an adsorbate by finite differences in the DFT code (100 atoms): 962 s on 16 vCPUs (Intel Xeon)."]}